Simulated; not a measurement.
{"formula": "Fe2Pd8Sb", "space_group": "C2/m", "property": "Bader charges", "method": {"name": "r²SCAN, with Bader's analysis of the density", "program": "our DFT code", "known_error": "In our tests on over 100 crystals, our DFT code's and VASP's mean charges of an element differed by 0.01 e in the median, and by about 0.3 e at most, in perchlorates, where our DFT code's match a calculation with all the electrons."}, "notes": ["Sites are numbered by element in the order of the structure's list, and are given only where an element's atoms differ by 0.05 e or more.", "A Bader charge is not an oxidation state: in a salt it's usually smaller, and in an alloy it also counts how the atoms share the space.", "Our own script averages the atoms' charges, and gives any maximum of the density on a bond between two like atoms of a non-metal or metalloid to those atoms.", "Electrons between the atoms, as in an electride, count as an atom's unless the density has a maximum there.", "The values leave out spin–orbit coupling.", "The remaining notes are on the crystal's structure and ground state.", "r²SCAN puts the magnetic metals Cr, Fe and Co too low in energy beside many of their compounds, so one that has been made can seem unstable, most of all where that element is among its competing phases.", "r²SCAN can give a metal moments that are too large, or that the real one lacks, and can choose the wrong order."], "structure": {"cell": {"a": 13.874, "b": 4.041, "c": 6.157, "beta": 106.01}, "sites": [["Fe", "4i", 0.2795, 0, 0.3483], ["Pd", "4i", 0.1002, 0, 0.4665], ["Pd", "4i", 0.1803, 0, 0.9244], ["Pd", "4i", 0.3446, 0, 0.7786], ["Pd", "4i", 0.4563, 0, 0.2644], ["Sb", "2a", 0, 0, 0]], "relaxed_in": "r²SCAN", "starting_structure": "a calculated one from the Alexandria database"}, "values": {"mean_charges_e": {"Fe": 0.81, "Pd": -0.28, "Sb": 0.61}, "charges_of_unlike_sites_e": {"Pd1": -0.29, "Pd2": -0.28, "Pd3": -0.33, "Pd4": -0.22}, "mean_basin_volumes_Å3": {"Fe": 10.7, "Pd": 15.9, "Sb": 17.1}}, "ground_state": {"method": "r²SCAN", "program": "our DFT code", "energy_above_hull_meV_per_atom": 24, "magnetic_order": "ferromagnetic"}, "run_times": {"this_property": ["Our DFT code, r²SCAN single point with Bader charges (11 atoms, 576 k-points, spin-polarised): 72 s on 16 vCPUs (AMD EPYC)."]}}